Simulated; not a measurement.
{"material": "amorphous Sb₅₀S₅₀", "nominal_atomic_percent": {"S": 50.0, "Sb": 50.0}, "how_its_cells_were_made": "A learned potential (a NEP) cooled 6 melts of about 100 atoms (starting temperature 1200 K) at 0.7 K/ps, under 0.3 GPa, and another, PET-MAD, annealed them. VASP, in r²SCAN+rVV10 without spin, then relaxed each glass's atoms and volume at 0 K. The melts were cooled under a load, which was chosen to bring six trial glasses near their measured densities. So fast a quench leaves more disorder than a real glass has, and the composition may really crystallise or unmix.", "cells": 6, "density": {"method": "The volume that VASP's r²SCAN+rVV10 gave after the learned potential's quench.", "known_error": "It was about 4% under the measured density in 32 chalcogenide glasses and films.", "g_per_cm3": 4.47}, "thermal_conductivity": {"method": "Calculated by the harmonic theory of Allen and Feldman, in r²SCAN+rVV10 without spin, by our plane-wave PAW DFT code. That relaxed each cell's atoms again at its volume, to 0.003 eV/Å, and found its force constants by perturbation theory, at 300 eV and Γ. They were interpolated to 4×4×4 wavevectors, with the long-ranged forces of the Born charges. A mode's diffusivity sums its couplings to the others by the heat flux, and we gave that sum's delta function a Gaussian's standard deviation of 0.42 to 0.45 meV, which is four spacings of the lower half of the modes. The modes have Bose–Einstein statistics, and the structure is frozen at every temperature. Anharmonicity, the long free paths of sound waves, any electrons' heat and a film's interfaces are left out.", "known_error": "It usually reads low, and it failed its check on changes. For about 35 chalcogenide glasses and films at room temperature, it gave a median of about 0.75 of the measured value, and 0.6 to 1.15 for eight in ten. Most bulk selenides read about 0.7, as did Ge₂Sb₂Te₅, the best-measured film, while one laboratory's films and two Te-rich glasses mostly read high. It followed the changes among bulk Ge–Ga–Se glasses, but among like tellurides it did worse than assuming none. Other temperatures are unchecked, and many such glasses soften or crystallise below 600 K.", "numerical_tests": "In tests on about ten chalcogenide cells, another k-point moved the value at 300 K by up to 4%, and the recommended 500 eV by about 1% at most. Leaving out the Born charges' forces lowered it by 2 to 6%. VASP's force constants, with our own sum, gave 7% more in one cell. Twice the atoms moved GeSe₂'s by −1 ± 3%.", "cautions": ["Some of these results are doubtful; see the notes after them."], "at_300_k_w_per_m_k": 0.185, "its_standard_error_over_the_cells": 0.003, "by_cell_at_300_k_w_per_m_k": {"1": 0.186, "2": 0.173, "3": 0.196, "4": 0.191, "5": 0.181, "6": 0.184}, "thermal_diffusivity_at_300_k_mm2_per_s": 0.136, "by_temperature_w_per_m_k": {"100 K": 0.152, "150 K": 0.169, "200 K": 0.178, "250 K": 0.182, "300 K": 0.185, "400 K": 0.188, "500 K": 0.189, "600 K": 0.19}, "notes_on_the_results": {"cautions": ["In cells 2 and 6, some interpolated modes away from Γ are imaginary, and are left out."]}}, "minimum_thermal_conductivity": {"method": "Cahill and Pohl's formula, for comparison, with the speeds of sound from Voigt's averages of VASP's r²SCAN+rVV10 elastic constants. For those a learned potential proposed how the ions follow a strain.", "known_error": "It reads high. For about 35 chalcogenides, the value at 300 K was a median 1.3 times the measured one, and 1.1 to 2.1 for eight in ten. Such cells' Young's moduli average about 14% under the measured ones, so the speeds are probably a little low.", "longitudinal_and_transverse_speeds_km_per_s": [2.5, 1.37], "at_300_k_w_per_m_k": 0.31, "at_high_temperature_w_per_m_k": 0.31}, "thermodynamics": {"method": "Our harmonic sums over the same r²SCAN+rVV10 modes of our DFT code, at constant volume.", "known_error": "They weren't checked against measurements. They leave out anharmonicity, expansion, the glass transition and the configurational entropy.", "heat_capacity_j_per_g_k": {"100 K": 0.214, "150 K": 0.259, "200 K": 0.283, "250 K": 0.296, "300 K": 0.304, "400 K": 0.312, "500 K": 0.317, "600 K": 0.319}, "vibrational_entropy_at_300_k_j_per_k_and_mole_of_atoms": 39.2, "zero_point_energy_mev_per_atom": 29.4}, "vibrations": {"method": "Our sums over the same harmonic r²SCAN+rVV10 modes and Allen–Feldman diffusivities of our DFT code, with the cells pooled. A participation ratio is 1 where all atoms share a mode's energy equally.", "known_error": "They weren't checked against measurements. In four cells of various glasses, VASP's wavenumbers agreed within about 5 cm⁻¹ (root mean square). So small a cell describes the lowest band poorly, and overstates a localised mode's participation ratio.", "columns": ["per cent of the modes", "their mean diffusivity in mm²/s", "per cent of the conductivity at 300 K", "their mean participation ratio at Γ", "per cent of the infrared intensity at Γ, by the Born charges of every cell"], "by_wavenumber_per_cm": {"0 to 20": [2.0, 0.544, 8.4, 0.32, 0.2], "20 to 40": [7.7, 0.337, 20.3, 0.4, 1.1], "40 to 60": [10.2, 0.23, 18.2, 0.39, 2.0], "60 to 80": [9.4, 0.16, 11.7, 0.38, 2.2], "80 to 100": [8.1, 0.122, 7.6, 0.36, 3.1], "100 to 120": [8.0, 0.103, 6.3, 0.32, 4.7], "120 to 140": [7.2, 0.085, 4.6, 0.25, 6.3], "140 to 160": [7.4, 0.061, 3.4, 0.21, 6.9], "160 to 180": [5.9, 0.048, 2.1, 0.15, 5.3], "180 to 200": [1.5, 0.045, 0.5, 0.08, 2.9], "200 to 220": [1.1, 0.038, 0.3, 0.05, 3.5], "220 to 240": [2.0, 0.063, 0.9, 0.08, 7.5], "240 to 260": [4.0, 0.081, 2.2, 0.12, 13.2], "260 to 280": [5.4, 0.097, 3.5, 0.18, 15.1], "280 to 300": [7.0, 0.097, 4.5, 0.2, 11.0], "300 to 320": [5.8, 0.083, 3.1, 0.18, 7.4], "320 to 340": [5.2, 0.057, 1.9, 0.13, 5.3], "340 to 360": [2.0, 0.023, 0.3, 0.06, 1.8], "360 to 380": [0.2, 0.002, 0.0, 0.02, 0.3], "380 to 400": [0.1, 0.006, 0.0, 0.02, 0.2]}}, "dielectric_response": {"method": "Perturbation theory in r²SCAN+rVV10 by our DFT code, on one shifted k-point, with the ions' part from the harmonic modes at Γ. One soft mode can dominate that part in a cell, so these are medians over every cell.", "known_error": "These weren't checked against measurements, and defect levels in a quenched cell's gap can inflate them. In 99 chalcogenide cells the electronic constant was a median 6% above that of a method in VASP, and the static one 9%. In cells 1, 2, 3 and 4, the program warned that the k-points may be too few for this response.", "electronic_dielectric_constant": 10.5, "static_dielectric_constant": 25.2, "mean_born_charges_e": {"S": -2.25, "Sb": 2.25}}, "run_times": ["r²SCAN+rVV10 relaxation, perturbation theory with a field and Allen–Feldman sums in our DFT code, 6 runs (100 atoms): 651 to 902 s each on 16 vCPUs (AMD EPYC)."]}